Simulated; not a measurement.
{"formula": "MnFe3Al2", "space_group": "Cmmm", "property": "magnetocrystalline anisotropy and orbital moments", "method": {"name": "r²SCAN with spin–orbit coupling, in the projected form, by second variation, summed by tetrahedra", "program": "dft", "known_error": "On 20 ferromagnetic metals in our tests, given their measured structures and orders, it had the measured easy direction for 16 and the anisotropy constant within a factor of two for 10, but another order can reverse its sign. r²SCAN has no unique form for spins that can tilt. On 60 random magnets with small cells, in the DFT code but with smearing, older PAW data and coarser k-meshes, the spin–orbit part in its multicollinear form, which we trust less, differed from the projected form's by a median of 21%, and had the other sign for 6. In the projected form, second variation came within 10% of self-consistent runs for 56 of the 58 of those that had both."}, "notes": ["These values belong to the calculated collinear order, which may well not be the real one, and another order would have others.", "The anisotropy field is 2K/M, the magnetic hardness is √(K/μ₀M²), and the bound on the energy product is for a coercivity as large as that field.", "The anisotropy is for 0 K, and includes the dipolar energy. We haven't tested the orbital moments against measurements.", "An element's sites are numbered as they come in the structure.", "The remaining notes are on the crystal's structure and ground state.", "r²SCAN puts the magnetic metals Cr, Fe and Co too low in energy beside many of their compounds, so one that has been made can seem unstable, most of all where that element is among its competing phases.", "r²SCAN can give a metal moments that are too large, or that the real one lacks, and can choose the wrong order."], "caution": "The crystal's structure or ground state is in some doubt; see the notes after the results.", "structure": {"cell": {"a": 3.451, "b": 11.605, "c": 3.796}, "sites": [["Mn", "2a", 0, 0, 0], ["Fe", "2c", 0.5, 0, 0.5], ["Fe", "4j", 0, 0.1669, 0.5], ["Al", "4i", 0, 0.3385, 0]], "relaxed_in": "r²SCAN", "starting_structure": "a calculated one from the Alexandria database"}, "values": {"anisotropy_constant_MJ_per_m3": 0.12, "anisotropy_energy_meV_per_magnetic_atom": 0.014, "easy_axis": "c", "hard_axis": "b", "direction_is_clear_of_the_k_point_error": true, "anisotropy_field_T": 0.19, "magnetic_hardness_parameter": 0.24, "bound_on_the_energy_product_kJ_per_m3": 209, "spin_magnetisation_T": 1.58, "orbital_moments_μB": {"spins along c": {"Mn": 0.015, "Fe1": 0.047, "Fe2": 0.051, "Al": 0.0}, "spins along a": {"Mn": 0.022, "Fe1": 0.046, "Fe2": 0.056, "Al": -0.002}}}, "ground_state": {"method": "r²SCAN", "program": "dft", "energy_above_hull_meV_per_atom": 66, "magnetic_order": "ferromagnetic"}, "notes_on_the_results": {"notes": ["Spin–orbit coupling is added to the collinear state by second variation. In r²SCAN the spin moments within atomic spheres are Mn 3.12, Fe1 2.62, Fe2 2.57, Al −0.12 μB. The magnetic atoms are taken to be those of Mn, Fe1 and Fe2.", "The easiest direction is c. Spins along a cost 0.0141 meV per magnetic atom more, and along b, the hardest, 0.0552. The barrier between the first two is K = 0.119 MJ/m³, to within about 0.013 from the k-points and how they are summed.", "In meV per magnetic atom, the energy along a less that along c is made of +0.0254 from spin–orbit coupling in second variation with smearing, −0.0016 from removing the smearing and −0.0097 from the dipolar fields between the atoms (without a sample's shape). Half the change in each element's spin–orbit energy is Mn −0.0305, Fe +0.0580, Al −0.0022. That splits what two elements cause together equally between them, and would add up to the first part if second order were exact.", "Orbital moments are means over a site's atoms, projected on orthogonalised (Löwdin) atomic orbitals, in second variation, and positive where parallel to the atom's spin.", "The dipolar part is summed over the spin density of the run without spin–orbit coupling. It leaves out each atom's field on itself, taking an atom to be all the points that lie nearest to it. With touching spheres as the atoms, it would be −0.0091 meV per magnetic atom, in place of −0.0097.", "In its projected form, r²SCAN sees the spin density only along the direction that is being tested, so a tilt of the spins away from that direction has no exchange field.", "The finest k-mesh has 4,608 points. The directions' energies are summed on it by tetrahedra, which have no smearing but converge more slowly with the k-mesh. The density, the spin and orbital moments and the elements' shares have a Gaussian smearing of 0.1 eV. The PAW data and the cutoff, of 561 eV, are the defaults of the DFT code.", "The remaining notes are on the crystal's structure and ground state.", "The crystal's relaxation moved far from the starting structure."]}, "run_times": {"this_property": ["r²SCAN single point (6 atoms, 576 k-points, spin-polarised): 38 s on 4 vCPUs (Intel Xeon).", "NumPy and SciPy, dipolar sum over the spin density: 5 s on 4 vCPUs (Intel Xeon).", "r²SCAN single point with force-theorem magnetic anisotropy, continued from the converged state (6 atoms, 576 k-points, 4,608-point k-mesh for the non-self-consistent bands, spin-polarised): 5.6 min on 4 vCPUs (Intel Xeon).", "Together these used 25 vCPU-minutes."]}}